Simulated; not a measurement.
{"formula": "Bi2W2O9", "space_group": "Pbcn", "property": "spin–orbit splittings at the band edges", "method": {"name": "r²SCAN with spin–orbit coupling", "program": "dft", "known_error": "In our tests on 11 semiconductors with no atom heavier than tellurium, r²SCAN's split-off energies were typically 5% under the measured ones (in Carrier and Wei, arXiv:cond-mat/0403409), while its gaps are usually too narrow, and its spin splittings have had only one test against measurement (Sakano et al., arXiv:1205.3005)."}, "notes": ["The bands, and so the gap, were made self-consistent with spin–orbit coupling, with no atom moved.", "The crystal has an inversion, which with time reversal keeps every level twofold, so no band's spins are split.", "Coordinates of k are in the reciprocal axes of the conventional cell."], "structure": {"cell": {"a": 23.837, "b": 5.437, "c": 5.458}, "sites": [["Bi", "8d", 0.1963, 0.2282, 0.134], ["W", "8d", 0.0764, 0.2543, 0.6666], ["O", "4c", 0, 0.6911, 0.25], ["O", "8d", 0.0655, 0.0423, 0.4256], ["O", "8d", 0.0879, 0.4695, 0.9937], ["O", "8d", 0.1514, 0.1809, 0.7269], ["O", "8d", 0.2498, 0.0121, 0.414]], "relaxed_in": "r²SCAN", "starting_structure": "a measured one from the Crystallography Open Database"}, "values": {"r²SCAN_gap_without_the_coupling_eV": 2.82, "r²SCAN_gap_with_the_coupling_eV": 2.72, "valence_top_at": "near k = (0, 0, 0.21)", "conduction_bottom_at": "near k = (0.5, 0.17, 0)", "valence_spin_splitting_meV": 0, "valence_spin_splitting_coefficient_α_eV_Å": 0, "conduction_spin_splitting_meV": 0, "conduction_spin_splitting_coefficient_α_eV_Å": 0}, "measured": ["Measured on Bi2W2O9 (aurivillius-like): band gap 3.0 eV."], "ground_state": {"method": "r²SCAN", "program": "dft", "energy_above_hull_meV_per_atom": 0, "magnetic_order": "none"}, "notes_on_the_results": {"notes": ["Without the coupling, neither edge is a threefold level that lies clear of the other bands, so no split-off energy is given.", "The remaining notes are on the crystal's structure and ground state.", "Without spin–orbit coupling, a wide gap in r²SCAN of an oxide of Bi is typically within about 10% of the measured edge of absorption."]}, "run_times": {"this_property": ["r²SCAN+SOC single point with band energies (52 atoms, 18 k-points, with a search for the band edges over many further k-points): 67 s on 16 vCPUs (AMD EPYC)."]}}